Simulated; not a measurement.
{"fragment": "cyclo[CH(SiI)CHCHCHCH]", "formula": "SiC5H5I", "face": "NiSi₂(111)", "about": "Part of a network of reactions for the thermal atomic layer deposition of NiSi2 on itself. The slab was cut from the crystal at rev-vdW-DF2's lattice (a = 5.437 Å), and is 10.9 Å thick, with its lowest 50% of atoms held and Si outermost. In rev-vdW-DF2 it had the lowest surface energy of 18 endings of 9 low-index faces that aren't polar, each in its smallest cell, at chemical potentials midway between those of the film's equilibria with its two neighbouring solids. In rev-vdW-DF2's tests of this slab with Cl, CO and an adatom, a finer k-mesh than the energies' moved an energy of adsorption by up to 0.02 eV (2.5%), a wider cell (where the site was the same) by 0.009 eV (1.1%), and more held layers by 0.01 eV (1.2%), where the percentages are of those energies' mean size.", "method": "Plane-wave PAW DFT. rev-vdW-DF2 made the structures and vibrations, from starts that learned potentials proposed, and r²SCAN+rVV10, optB88-vdW and RPBE are single points on those structures. optB88-vdW is close kin to rev-vdW-DF2, so their agreement shows little, and RPBE has no dispersion, so it binds large fragments too weakly. A star marks what is adsorbed. Each fragment is alone in its cell on a clean face, where a film that grows is crowded and rough. Energies are electronic, with no zero-point energy unless they say so. The slab is Ni36Si72, with its lowest 54 atoms held, in a cell of 1.15 nm² by 27.5 Å, with a dipole correction. Its k-mesh is 2×2 shifted for structures and 3×3 shifted for energies, which are extrapolated from a Gaussian smearing of 0.2 eV. Each energy had a search for lower electronic states. rev-vdW-DF2's also tested for a magnet, and the other methods have spin only where it found one. Free molecules and solids were relaxed in rev-vdW-DF2 too, in cells and meshes of their own, and each method has one cutoff for them and the slab. Atoms count as bonded within 1.22 times the sum of their covalent radii plus 0.1 Å, and hollows of different stacking aren't told apart. Wavenumbers are with the slab held still, so by the reduced mass the stretch of a bond to one of its atoms is too low, by up to about half where that atom is much the lighter.", "search": "The learned potential PET-MAD relaxed 112 starts, which were made by docking it at random sites. It then tried 96 changes to the lowest. Another learned potential relaxed 144 more starts. DFT relaxed 4 of the proposed structures.", "known_errors": ["Against 9 binding energies of H, O and small molecules on Ru, Rh and Ir, derived from measurements, the mean absolute error was 0.33 eV (29% of the mean size) in rev-vdW-DF2, 0.49 (43%) in r²SCAN+rVV10, 0.33 (29%) in optB88-vdW and 0.29 (25%) in RPBE. In rev-vdW-DF2, all of them were too strong. RPBE's error is mostly that of NH₃ and two alkanes, which it binds too weakly or not at all. In rev-vdW-DF2, 7 differences between them of over 0.2 eV (0.61 on average) were 25% off, and 100% had the right sign. So rev-vdW-DF2 missed our pass mark (0.2 eV and 25%, with differences under 50% off and 85% right in sign). Trends between faces are barely tested. No measured case had a halogen, a precursor or a large ligand, or was on Mo or a compound.", "A random 75 early fragments were searched again, about three times as hard and from another seed. In rev-vdW-DF2 that found a state over 0.1 eV lower (3% of a mean formation energy) in 6 of them, by at most 0.8 eV. The larger ones among them had had about 50 to 65 starts on PET-MAD, where later ones have 112."], "first_starts_that_became_something_else_on_PET-MAD": {"[I][Si]1[CH]2[CH][CH][CH][CH]21*": 13, "[CH]1[CH][CH]2[Si][CH]2[CH]1* + I*": 5, "cyclo[CH(Si)CHCHCHCH]* + I*": 3, "[I][Si]12[CH]3[CH][CH][CH]1[CH]32*": 1, "others": 2}, "formation_energy_eV": {"reaction": "HI(g) + SiH4(g) + 5 CH4(g) → cyclo[CH(SiI)CHCHCHCH]* + 10 H2(g)", "rev-vdW-DF2": 3.87, "r²SCAN+rVV10": 4.49, "optB88-vdW": 3.83, "RPBE": 5.89, "range": "2.06 eV, 46% of their mean size (0.66 eV without RPBE)", "signs": "agree"}, "in_rev-vdW-DF2": {"bonded": "Si to 1 Ni and 2 Si; C to 1 Si (×2)", "bonds_to_the_slab_Å": {"Si2–Si(s)": [2.4, 2.51], "Si2–Ni(s)": [2.41], "C5–Si(s)": [1.97], "C7–Si(s)": [2.01]}, "own_bonds_Å": {"I1–Si2": 2.55, "Si2–C3": 1.94, "C3–C5": 1.55, "C5–C7": 1.59, "C7–C9": 1.49, "C3–C11": 1.5, "C9–C11": 1.34}, "bader_charge_e": -0.98, "bader_charges_e": {"I1": -0.43, "Si2": 1.03, "C3": -0.58, "C5": -0.57, "C7": -0.51, "C9": -0.03, "C11": -0.05}, "work_function_eV": {"clean": 4.74, "with_it": 4.49}, "d_band_centre_of_the_bonded_atoms_when_clean_eV": -2.67, "largest_move_of_a_slab_atom_Å": 0.27, "poses_and_their_eV_above_it_on_the_structures_mesh": [["Si to 1 Ni and 2 Si; C to 1 Si (×2)", 0.0], ["Si to 1 Ni and 1 Si; C to 1 Si (×2)", 0.07], ["Si to 1 Ni and 2 Si; C to 1 Si (×2)", 0.33], ["Si to 1 Ni and 2 Si; C to 1 Si", 0.45]], "structure_Å": "I1 0.00 0.00 3.05; Si2 -1.84 -0.86 1.50; C3 -3.40 -1.16 2.63; H4 -3.13 -1.97 3.33; C5 -4.67 -1.49 1.80; H6 -5.22 -2.29 2.32; C7 -5.57 -0.18 1.85; H8 -6.60 -0.46 2.16; C9 -4.89 0.66 2.87; H10 -5.29 1.62 3.20; C11 -3.73 0.13 3.31; H12 -3.06 0.60 4.03; Ni(s) -2.33 -1.26 -0.82; Si(s) -2.25 1.01 0.06; Si(s) -0.40 -2.37 0.11; Si(s) -4.32 -2.26 0.02; Si(s) -6.00 0.77 0.13"}, "run_times": ["a search for a fragment's poses with the learned potential PET-MAD (120 atoms): 1,280 s on 16 vCPUs (AMD EPYC).", "relaxations with a learned potential, and not DFT (120 atoms): 13 s on one shared H100.", "rev-vdW-DF2 relaxation of a slab, 5 runs (108 to 120 atoms): 33 to 243 s each on 16 vCPUs (AMD EPYC, Intel Xeon).", "rev-vdW-DF2 single point on a slab, with a search for lower electronic states, 4 runs (108 to 120 atoms): 26 to 502 s each on 16 vCPUs (AMD EPYC, Intel Xeon).", "r²SCAN+rVV10 single point on a slab, with a search for lower electronic states, 2 runs (108 to 120 atoms): 128 to 408 s each on 16 vCPUs (AMD EPYC, Intel Xeon).", "optB88-vdW single point on a slab, with a search for lower electronic states, 2 runs (108 to 120 atoms): 47 to 61 s each on 16 vCPUs (AMD EPYC).", "RPBE single point on a slab, with a search for lower electronic states, 2 runs (108 to 120 atoms): 45 to 255 s each on 16 vCPUs (AMD EPYC, Intel Xeon).", "rev-vdW-DF2 force constants of an adsorbate by finite differences in the DFT code, 2 runs (120 atoms): 605 to 870 s each on 16 vCPUs (AMD EPYC, Intel Xeon)."]}